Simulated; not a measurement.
{"formula": "SrLaAg4", "space_group": "Immm", "property": "relaxed structure and formation energy", "method": {"name": "r²SCAN", "program": "dft", "known_error": "On alloys and other crystals with few anions or none in our tests, it missed measured formation enthalpies by 0.05 eV per atom and volumes by 1.5% on average. Its competing phases and elements may have used any of our builds. Put on one zero, their energies agreed within 0.13 meV per atom in nine of ten, but about one magnetic run in fifty ended in another state."}, "notes": ["A learned potential took the relaxation's first steps, and DFT finished it. No distortion of lower symmetry was looked for, except any that an order of spins or orbitals brings, so the crystal may be unstable against one.", "The hull is built from a list of measured and predicted phases of these elements, in the same method. Most of those were relaxed by a learned potential and then loosely by DFT, which in a few left the potential's cell as it was.", "In our tests the cohesive energies of 22 transition metals missed by 0.4 eV per atom on average, and a compound carries its elements' errors in proportion.", "The states at the Fermi level are averaged over about 0.1 eV.", "The formation energy is relative to fcc Sr (ferromagnetic in r²SCAN, unlike the real metal; the moments lower that metal by about 8 meV per Sr atom), double hcp La and fcc Ag.", "Our list of phases has no other structure of this formula, so none was compared."], "values": {"formation_energy_eV_per_atom": -0.271, "energy_above_hull_meV_per_atom": 22, "cohesive_energy_eV_per_atom": 3.14, "band_gap_eV": 0.0, "states_at_fermi_level_per_eV_per_atom": 0.77, "unenhanced_sommerfeld_coefficient_mJ_per_K2_per_mol_of_atoms": 1.81, "density_g_per_cm3": 7.09, "volume_Å3_per_atom": 25.7, "magnetic_order": "none", "dimensions_of_bonding": 3, "is_polar": false, "nearest_neighbours_Å": {"Ag–Ag": 2.75, "La–Ag": 3.32, "Sr–Ag": 3.32}, "neighbours": {"Sr": "12 Ag (4 at 3.32 and 8 at 3.44 Å) and 2 La at 3.92 Å", "La": "12 Ag (8 at 3.32 and 4 at 3.44 Å) and 2 Sr at 3.92 Å", "Ag": "3 Ag (2 at 2.75 and 1 at 2.76 Å), 3 La (2 at 3.32 and 1 at 3.44 Å) and 3 Sr (1 at 3.32 and 2 at 3.44 Å)"}, "lowest_mixture_of_other_formulas": [{"formula": "LaAg2", "space_group": "Imma", "share_of_atoms": 0.5, "formation_energy_eV_per_atom": -0.3, "structure_is_from": "the Materials Project"}, {"formula": "SrAg2", "space_group": "Imma", "share_of_atoms": 0.5, "formation_energy_eV_per_atom": -0.287, "structure_is_from": "the Materials Project"}], "energy_above_that_mixture_meV_per_atom": 22}, "structure": {"cell": {"a": 4.756, "b": 7.841, "c": 8.27}, "sites": [["Sr", "2a", 0, 0, 0], ["La", "2d", 0.5, 0, 0.5], ["Ag", "8l", 0, 0.2372, 0.3332]], "relaxed_in": "r²SCAN", "before_relaxation": {"source": "a calculated one from the Alexandria database", "space_group": "Immm", "cell": {"a": 4.783, "b": 7.832, "c": 8.412}, "sites": [["Sr", "2a", 0, 0, 0], ["La", "2d", 0.5, 0, 0.5], ["Ag", "8l", 0, 0.2337, 0.3339]]}}, "notes_on_the_results": {"notes": ["No lower state came from starting with parallel or opposed spins. The first, coarse run had moments, which died in the relaxation."]}, "run_times": {"relaxation_and_ground_state": ["The learned potential PET-MAD, first guess at the structure, which DFT may not use (6 atoms): 13 s on 4 vCPUs (AMD EPYC).", "r²SCAN single point, 7 runs: from 9 s (6 atoms, 256 k-points, light settings) to 32 s (12 atoms, 128 k-points, spin-polarised, light settings) on 4 vCPUs (AMD EPYC), summing to 2.0 min.", "r²SCAN single point, 2 runs (12 atoms, 128 k-points, spin-polarised, light settings): 9 to 12 s each on 16 vCPUs (AMD EPYC).", "r²SCAN relaxation, 3 runs (6 atoms): from 13 s to 15 s (both of those: 256 k-points, spin-polarised, 6 steps) on 16 vCPUs (AMD EPYC), summing to 42 s.", "r²SCAN single point with band energies (6 atoms, 320 k-points, bands at 238 k-points): 10 s on 16 vCPUs (AMD EPYC).", "Together these used 28 vCPU-minutes."]}}